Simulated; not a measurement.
{"formula": "AcAgMo2O8", "space_group": "P-3m1", "property": "effective masses", "method": {"name": "r²SCAN without spin–orbit coupling or phonons, as the bare bands' conductivity masses, averaged over each edge's carriers at 300 K", "program": "Our DFT code and BoltzTraP2 26.3.1"}, "notes": ["A carrier's mass is the harmonic mean over directions.", "The distance to the next band is the least at one k-point, among the states within 0.1 eV of the edge.", "A density-of-states mass gives the effective density of states at 300 K, and can lie under the conductivity mass where a band isn't parabolic.", "Spin–orbit coupling on its heavy atoms can change the masses markedly.", "Values are capped at 50 mₑ. A heavier mass is only rough, and the interpolation's noise can make it far too light.", "The remaining notes are on the crystal's structure and ground state.", "r²SCAN puts Cu's and Ag's filled d levels too high, so such a compound's gap is typically 0.8 to 1.5 eV too narrow, and can close."], "caution": "Some of these results are doubtful; see the notes after them.", "structure": {"cell": {"a": 6.145, "c": 6.817}, "sites": [["Ag", "1a", 0, 0, 0], ["Ac", "1b", 0, 0, 0.5], ["Mo", "2d", "1/3", "2/3", 0.1699], ["O", "2d", "1/3", "2/3", 0.919], ["O", "6i", 0.1743, 0.8257, 0.2561]], "relaxed_in": "r²SCAN", "starting_structure": "a calculated one from the Alexandria database"}, "values": {"electron_mass_mₑ": 4.7, "electron_masses_by_direction_mₑ": {"in the ab plane": 3.9, "along c": 7.3}, "electron_density_of_states_mass_mₑ": 13, "effective_density_of_conduction_states_at_300_K_per_cm3": 1.1e+21, "conduction_bottom_at": "M", "distance_to_the_next_conduction_band_eV": 0.0, "hole_mass_mₑ": "over 50", "hole_masses_by_direction_mₑ": {"in the ab plane": "over 50", "along c": "over 50"}, "hole_density_of_states_mass_mₑ": 38, "effective_density_of_valence_states_at_300_K_per_cm3": 5.8e+21, "valence_top_at": "A", "distance_to_the_next_valence_band_eV": 0.0}, "ground_state": {"method": "r²SCAN", "program": "our DFT code", "energy_above_hull_meV_per_atom": 80, "magnetic_order": "none"}, "repeats": [{"of": "a calculation of effective masses", "report": ["Carrier masses, on the structure that our DFT code relaxed, by BoltzTraP2 on VASP's bands in r²SCAN without spin–orbit coupling, whose gap is 3.61 eV. They are averaged over the carriers in all of a band edge's valleys at 300 K, with one relaxation time.", "Electrons, whose edge lies at M: 3.90 mₑ in the ab plane and 7.26 along c, with a harmonic mean of 4.61. Their density-of-states mass, with all bands and valleys, is 12.6 mₑ. At the edge's own wavevector, the next band lies 0.49 eV higher. Among the states within 0.1 eV of the edge, that vertical distance falls to zero.", "Holes, whose edge lies at A: 74 mₑ in the ab plane and 370 along c, with a harmonic mean of 100. Their density-of-states mass, with all bands and valleys, is 37.3 mₑ. Two bands meet at the edge, to within 5 meV.", "A mass over 50 mₑ is only rough, and the interpolation's noise can make it far too light.", "Each run chooses its own uniform k-mesh, which here has 288 points, so part of any difference from another run may be the mesh's.", "A check of the slopes at some points suggests that the interpolation makes the electrons about 10% too heavy.", "A check of the slopes at some points suggests that the interpolation makes the holes about 9% too heavy."], "run_times": {"this_calculation": ["BoltzTraP2, band interpolation and Boltzmann transport (12 atoms, 7 bands, 343 irreducible k-points): 7 s on 4 vCPUs (AMD EPYC)."]}}], "notes_on_the_results": {"notes": ["Holes, whose edge lies at A: 75 mₑ in the ab plane and 360 along c, with a harmonic mean of 100. Their density-of-states mass, with all bands and valleys, is 37.5 mₑ. Two bands meet at the edge, to within 5 meV."], "on_the_method": {"known_error": "We have no test on bands as narrow as its electrons' and holes', whose masses depend strongly on the functional, and whose real carriers often hop as small polarons."}}, "run_times": {"this_property": ["Our DFT code, r²SCAN single point with band energies, 2 runs (12 atoms, 4×4×4 k-mesh): 14 s (bands at 1 k-point) and 22 s (bands at 38 k-points) on 4 vCPUs (Intel Xeon).", "Our DFT code, r²SCAN single point with band energies, 4 runs (12 atoms, 4×4×4 k-mesh): from 13 s (bands at 113 k-points) to 29 s (bands at 320 k-points) on 16 vCPUs (Intel Xeon), summing to 82 s.", "BoltzTraP2, band interpolation and Boltzmann transport (12 atoms, 7 bands, 343 irreducible k-points): 5 s on 4 vCPUs (AMD EPYC).", "Together these used 25 vCPU-minutes."]}}